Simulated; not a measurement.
{"formula": "Ta3Ru4Ga", "space_group": "P4/mmm", "property": "orbital make-up of the electronic states", "method": {"name": "r²SCAN, with Löwdin's projections of the states", "program": "our DFT code", "known_error": "In our tests on 61 crystals, our DFT code and VASP agreed within 0.05 eV on a centre and 1 point on a share nine times in ten, but another choice of orbitals often changes a share by 10 to 60% of itself, and typically moves a centre by 0.1 eV, or by 0.3 for an early metal's d and 0.7 for a metal's p."}, "notes": ["Our DFT code projects the states on free atoms' orbitals, made orthogonal by Löwdin's method, and our own script averages over energy, so counts and shares are approximate.", "A shell's centre is the mean energy of the middle 80% of its filled states, over all its element's atoms, and its marks are the means around their 10% and 90% points. Its count includes its share of the bonds, so a formally empty shell has one too.", "Energies are from the Fermi level, and states are counted down to −12 eV, or −17 for Ta 5d, Ga 4s and Ga 4p. A shell may have gaps between its marks, so its centre is a mean and needn't be a level. Weight in a distant band can pull a mark far out, and the centre too.", "Densities of states are of both spins, and are converged to about 5%, except beside narrow peaks and in dips. Those at the Fermi level are averaged over about 0.1 eV, so beside a steep edge they take in its tail.", "The rest of the states lies in shells that aren't named, such as most elements' outer s, or in no orbital, as between the atoms. Most metals' empty p shells aren't projected on, so their neighbours' counts and shares take in part of that weight.", "These states are calculated without spin–orbit coupling, which would split Ta 5d."], "values": {"filled_shells": {"Ta 5d": {"electrons_per_atom": 3.7, "centre_eV": -3.59, "lower_mark_eV": -5.7, "upper_mark_eV": -0.9}, "Ru 4d": {"electrons_per_atom": 7.3, "centre_eV": -3.4, "lower_mark_eV": -5.4, "upper_mark_eV": -1.6}, "Ga 4s": {"electrons_per_atom": 1.1, "centre_eV": -8.09, "lower_mark_eV": -9.5, "upper_mark_eV": -2.9}, "Ga 4p": {"electrons_per_atom": 2.3, "centre_eV": -4.32, "lower_mark_eV": -6.5, "upper_mark_eV": -1.5}}, "states_at_the_fermi_level_per_eV_per_atom": 0.76, "mean_states_per_eV_per_atom_in_ranges_from_the_fermi_level": {"−1.5 to 0 eV": 0.37, "−0.3 to 0 eV": 0.6, "0 to 0.3 eV": 0.67, "0 to 1.5 eV": 0.97}, "shares_at_the_fermi_level_percent": {"Ru 4d": 49, "Ta 5d": 42, "Ga 4p": 2, "Ga 4s": 1, "the rest": 5}, "states_at_the_fermi_level_per_eV_per_atom_of_its_element": {"Ta 5d": 0.85, "Ru 4d": 0.75, "Ga 4s": 0.054, "Ga 4p": 0.15}}, "structure": {"cell": {"a": 4.329, "c": 6.453}, "sites": [["Ta", "1a", 0, 0, 0], ["Ta", "1b", 0, 0, 0.5], ["Ta", "1c", 0.5, 0.5, 0], ["Ru", "4i", 0, 0.5, 0.259], ["Ga", "1d", 0.5, 0.5, 0.5]], "relaxed_in": "r²SCAN", "starting_structure": "a calculated one from the Alexandria database"}, "ground_state": {"method": "r²SCAN", "program": "our DFT code", "energy_above_hull_meV_per_atom": 63, "magnetic_order": "none"}, "notes_on_the_results": {"notes": ["Within 1.5 eV of the Fermi level the density of states, per eV and atom and averaged over about 0.1 eV, is highest (1.33) at +0.90 eV. Within 1.5 eV of the Fermi level it is lowest (0.13) at −0.75 eV."]}, "run_times": {"this_property": ["Our DFT code, r²SCAN single point with density of states (8 atoms, 384 k-points, 2,250-point k-mesh for the density of states): 37 s on 4 vCPUs (AMD EPYC)."]}}